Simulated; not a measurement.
{"formula": "C12H10Cl3N2Sb", "space_group": "P-1", "property": "surface energy and band edges", "of": {"face": "(0 0 1)", "termination": "Cl, with H2Cl at 0.18 Å beneath it as cut"}, "method": {"name": "r²SCAN+rVV10 on a slab, with HSE06 for the band edges that are marked so", "program": "dft", "known_error": "In our tests on ten faces, ionisation energies were on average 0.4 eV off in HSE06 and 0.8 in r²SCAN, and up to 1.1 and 1.7 too low (MgO), and seven faces' affinities 0.3 and 0.4 eV off on average, and up to 0.9 and 1.2; the surface energy is untested."}, "notes": ["Layers, chains or molecules can stay where the learned potential left them, with forces under the limit, so the outer atoms' moves are unsure.", "The cut breaks no bond between nearest neighbours.", "The slab is bare and stoichiometric. A learned potential (PET-OMat) chose its cut and starting positions, from which r²SCAN+rVV10 relaxed it, with its middle held. A reconstruction may have been missed.", "The values leave out spin–orbit coupling.", "The remaining notes are on the crystal's structure and ground state.", "The gap in r²SCAN+rVV10 is typically 20 to 30% too narrow, by our tests."], "values": {"surface_energy_J_per_m2": 0.12, "ionisation_energy_eV": 6.16, "electron_affinity_eV": 4.21, "ionisation_energy_hse06_eV": 6.59, "electron_affinity_hse06_eV": 3.91, "gap_at_face_eV": 1.95, "tensile_surface_stress_averaged_over_directions_N_per_m": 0.0, "outer_atoms_move_out_from_slab_middle_A": {"Cl": 0.08}}, "structure": {"cell": {"a": 8.879, "b": 8.995, "c": 9.318, "alpha": 79.52, "beta": 68.19, "gamma": 75.48}, "sites": [["N", "2i", 0.0794, 0.1264, 0.2121], ["N", "2i", 0.2666, 0.2389, 0.7236], ["H", "2i", 0.0843, 0.6936, 0.8553], ["H", "2i", 0.074, 0.506, 0.1293], ["H", "2i", 0.1635, 0.4065, 0.5852], ["H", "2i", 0.2548, 0.9595, 0.2775], ["H", "2i", 0.3139, 0.6025, 0.5921], ["H", "2i", 0.3081, 0.5733, 0.1482], ["H", "2i", 0.3802, 0.085, 0.864], ["H", "2i", 0.4248, 0.1412, 0.2705], ["H", "2i", 0.455, 0.737, 0.1216], ["H", "2i", 0.4922, 0.6796, 0.685], ["C", "2i", 0.0294, 0.2763, 0.1711], ["C", "2i", 0.1178, 0.3857, 0.1628], ["C", "2i", 0.2202, 0.0814, 0.2444], ["C", "2i", 0.249, 0.3803, 0.6487], ["C", "2i", 0.2625, 0.3418, 0.201], ["C", "2i", 0.3138, 0.1843, 0.2408], ["C", "2i", 0.3335, 0.4884, 0.6528], ["C", "2i", 0.3495, 0.4591, 0.1993], ["C", "2i", 0.3719, 0.2004, 0.8034], ["C", "2i", 0.4434, 0.4504, 0.7358], ["C", "2i", 0.4627, 0.3007, 0.8114], ["C", "2i", 0.47, 0.434, 0.2608], ["Sb", "2i", 0.0799, 0.0542, 0.7772], ["Cl", "2i", 0.0406, 0.773, 0.4033], ["Cl", "2i", 0.2371, 0.8237, 0.9796], ["Cl", "2i", 0.3023, 0.9173, 0.5708]], "relaxed_in": "r²SCAN+rVV10", "starting_structure": "a measured one from the Crystallography Open Database", "slab": {"atoms": 168, "thickness_A": 25.8, "surface_cell": {"a": 8.88, "b": 8.99, "gamma": 75.5}}}, "ground_state": {"method": "r²SCAN+rVV10", "program": "dft", "energy_above_hull_meV_per_atom": 225, "magnetic_order": "none"}, "notes_on_the_results": {"notes": ["Another cut of this face gives 0.15 J/m²."]}, "run_times": {"this_property": ["The learned potential PET-OMat, first guess at the structure, which DFT may not use (56 atoms): 19 s on 4 vCPUs (Intel Xeon).", "The learned potential PET-OMat, screening and relaxations of candidate slabs, 6 runs: from 9 s (at most 128 atoms) to 17 min (at most 200 atoms, 1 face) on 16 vCPUs (AMD EPYC), summing to 52 min.", "r²SCAN+rVV10 relaxation in a fixed cell, 8 runs (4 k-points, cell with vacuum): from 56 s (112 atoms, 11 steps) to 6.7 min (280 atoms, 21 steps) on 16 vCPUs, summing to 20 min.", "r²SCAN+rVV10 single point, 15 runs: from 9 s (56 atoms, 20 k-points) to 2.1 min (168 atoms, 6 k-points, cell with vacuum) on 16 vCPUs, summing to 10 min.", "r²SCAN+rVV10 single point with band energies, 6 runs: from 8 s (56 atoms, 12 k-points, bands at 1 k-point) to 3.1 min (280 atoms, 4 k-points, bands at 14 k-points, cell with vacuum) on 16 vCPUs (AMD EPYC), summing to 8.3 min.", "HSE06 single point with band energies (56 atoms, 18 k-points, bands at 2 k-points): 25 s on 32 vCPUs (AMD EPYC).", "HSE06 single point, 4 runs (cell with vacuum): from 86 s to 2.1 min (both of those: 112 atoms, 4 k-points) on 16 vCPUs (AMD EPYC), summing to 7.3 min.", "Together these used 26 vCPU-hours.", "These runs were for 4 cuts of its faces together."]}}